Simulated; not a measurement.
{"material": "amorphous Hf₆₉Zr₂₀Al₁₁ oxide", "family": "amorphous high-κ oxides", "design": {"base": "Hf", "second": "Al", "second_percent": 11, "third": "Zr", "third_percent": 20, "fourth": null, "fourth_percent": 0, "nitrogen": 0}, "nominal_atomic_percent": {"Al": 3.74, "Hf": 23.43, "O": 66.04, "Zr": 6.79}, "method": "The learned potential PET-MAD-S 1.6 cooled 6 melts of about 101 atoms (starting temperature 4000 to 4500 K) at 89 to 99 K/ps, with its pressure corrected to DFT's, to 45% of their starting temperature, and then to 300 K in a few ps. r²SCAN+rVV10 then relaxed each glass's atoms and volume at 0 K. Springs kept the hot anions from pairing. So fast a quench leaves more disorder than a real glass has, and the composition may really crystallise or unmix. VASP then calculated the cells in r²SCAN+rVV10 at one k-point, without spin. A cell counts as relaxed if no force is over 0.15 eV/Å. A learned potential proposes how the ions follow a strain or a field, and directions in which it slides are pinned. That can leave one cell's modulus a fifth too high. The moduli are Voigt's averages, an upper bound. Neighbours are counted within 1.32 times the cation's usual distance to its three nearest anions, and their means are over the cations. The mean bond length averages each kind of bond's median. The formation energy is from the elements' crystals and molecules, whose runs had their own cutoff and k-meshes, with no correction. The electrons' responses are plain r²SCAN's. The spectrum is of independent electrons on a finer mesh, with the empty bands raised by HSE06's shift. Tauc's line is fitted where α is 30,000 to 200,000 per cm, and no gap is given where it ends well below the cells' lowest transitions. The index is at 633 nm, from ε∞ in a finite field, with that spectrum's dispersion.", "check_against_measurements": {"summary": "Against measurements on dense films and bulk glasses of oxides and oxynitrides, this method's mean error, and its root-mean-square error in a change, were: density 1% low and 5% (45 cases); Young's modulus 18% low and 21% (29 cases); index 1% high and 3% (34 cases); dielectric constant κ 3% low and 37% (76 cases); Tauc gap 13% low and 23% (31 cases, and 1 with no value). Over amorphous materials of all sorts, they were 1% high and 2% for 50 bond lengths, and 1% high and 13% for 53 coordination numbers. No formation energy or thermal conductivity was compared.", "properties": {"density": {"bar": "met", "least_change_taken_as_resolved": "12%"}, "Young's modulus": {"bar": "missed, with an error in a change of 21% (23% among films), against a bar of 11% and 64% for predicting no change", "least_change_taken_as_resolved": "26%"}, "refractive index": {"bar": "missed, with an error in a change of 4.1% among films, against a bar of 3.5% and 19% for predicting no change", "least_change_taken_as_resolved": "7%"}, "dielectric constant κ": {"bar": "missed, with an error in a change of 37% (45% among films), against a bar of 15% and 90% for predicting no change", "least_change_taken_as_resolved": "57%"}, "Tauc gap": {"bar": "missed, with an error in a change of 23%, against a bar of 9% and 39% for predicting no change", "least_change_taken_as_resolved": "26%"}, "mean bond length": {"bar": "missed, with an error in a change of 2.7% among films, against a bar of 2% and 22% for predicting no change", "least_change_taken_as_resolved": "4%"}, "mean coordination number": {"bar": "missed, with an error in a change of 13% (15% among films), against a bar of 10% and 69% for predicting no change", "least_change_taken_as_resolved": "17%"}}}, "density_g_per_cm3": {"mean": 8.122, "standard_error": 0.078, "cells": 6}, "youngs_modulus_gpa": {"mean": 148.001, "standard_error": 7.734, "cells": 6}, "refractive_index": {"mean": 2.07, "standard_error": 0.004, "cells": 4}, "static_dielectric_constant": {"mean": 18.667, "standard_error": 0.294, "cells": 4}, "tauc_gap_ev": {"mean": 5.427, "standard_error": 0.034, "cells": 4}, "mean_coordination": {"mean": 6.224, "standard_error": 0.042, "cells": 6}, "mean_bond_length_angstrom": {"mean": 2.083, "standard_error": 0.006, "cells": 6}, "formation_energy_ev_per_atom": {"mean": -3.671, "standard_error": 0.01, "cells": 6}, "reuss_lower_bound_on_youngs_modulus_gpa": 131.83, "neighbours": {"Al": {"O": {"number": 4.5, "median_distance_angstrom": 1.801}}, "Hf": {"O": {"number": 6.43, "median_distance_angstrom": 2.1}}, "O": {"Al": {"number": 0.248, "median_distance_angstrom": 1.801}, "Hf": {"number": 2.288, "median_distance_angstrom": 2.1}, "Zr": {"number": 0.662, "median_distance_angstrom": 2.13}}, "Zr": {"O": {"number": 6.439, "median_distance_angstrom": 2.13}}}, "spectrum": {"note": "Near and below the gap it includes the defect states that so fast a quench leaves.", "photon_energy_ev": [4.4, 4.9, 5.4, 5.9, 6.4, 6.9, 7.4, 7.9, 8.4], "epsilon_2": [0.0, 0.0, 0.023, 0.315, 1.193, 2.546, 3.926, 4.948, 5.268]}, "notes_on_the_results": {"remarks": ["HSE06's highest filled and lowest empty levels at Γ, which may be a defect's, lie 5.30, 5.27, 5.54, 5.10 eV apart in the cells. It puts the six levels on each side of the gap 1.14 eV further apart, on average, than r²SCAN does.", "Tauc's line is fitted to the cells' mean r²SCAN spectrum of independent electrons, raised by that much, where α is 30,000 to 200,000 cm⁻¹. α first reaches 10,000 cm⁻¹ at 5.65 eV and 100,000 cm⁻¹ at 6.25 eV.", "The cells' own indices are 2.070, 2.069, 2.080, 2.061, and those cells' mean density is 8.065 g/cm³."]}, "run_times": ["melt and quench on the learned potential PET-MAD-S 1.6 (with VASP's single points, to correct its pressure), 6 runs (98 to 103 atoms): 6,088 to 7,564 s each on 4 vCPUs (AMD EPYC).", "r²SCAN+rVV10 relaxation in VASP, 6 runs (98 to 103 atoms): 342 to 672 s each on 16 vCPUs (AMD EPYC, Intel Xeon).", "r²SCAN response to a field in VASP, 4 runs (100 to 103 atoms): 1,540 to 9,271 s each on 16 vCPUs (AMD EPYC).", "r²SCAN+rVV10 force constants in VASP, 4 runs (100 to 103 atoms): 539 to 664 s each on 16 vCPUs (AMD EPYC).", "r²SCAN+rVV10 elastic constants in VASP, 6 runs (98 to 103 atoms): 966 to 1,220 s each on 16 vCPUs (AMD EPYC, Intel Xeon).", "HSE06 levels in VASP, 4 runs (100 to 103 atoms): 178 to 291 s each on 16 vCPUs (AMD EPYC).", "r²SCAN optical spectrum in VASP, 4 runs (100 to 103 atoms): 516 to 1,217 s each on 16 vCPUs (AMD EPYC)."]}